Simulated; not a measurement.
{"formula": "BiZr4Te3", "space_group": "Pmmn", "property": "orbital make-up of the electronic states", "method": {"name": "r²SCAN+rVV10, with Löwdin's projections of the states", "program": "our DFT code", "known_error": "In our tests on 61 crystals, our DFT code and VASP agreed within 0.05 eV on a centre and 1 point on a share nine times in ten, but another choice of orbitals often changes a share by 10 to 60% of itself, and typically moves a centre by 0.1 eV, or by 0.3 for an early metal's d and 0.7 for a metal's p."}, "notes": ["Our DFT code projects the states on free atoms' orbitals, made orthogonal by Löwdin's method, and our own script averages over energy, so counts and shares are approximate.", "A shell's centre is the mean energy of the middle 80% of its filled states, over all its element's atoms, and its marks are the means around their 10% and 90% points. Its count includes its share of the bonds, so a formally empty shell has one too.", "Energies are from the Fermi level, and states are counted down to −17 eV. A shell may have gaps between its marks, so its centre is a mean and needn't be a level. Weight in a distant band can pull a mark far out, and the centre too.", "Densities of states are of both spins, and are converged to about 5%, except beside narrow peaks and in dips. Those at the Fermi level are averaged over about 0.1 eV, so beside a steep edge they take in its tail.", "The rest of the states lies in shells that aren't named, such as most elements' outer s, or in no orbital, as between the atoms. Most metals' empty p shells aren't projected on, so their neighbours' counts and shares take in part of that weight.", "These states are calculated without spin–orbit coupling, which would split Bi 6p and Te 5p."], "values": {"filled_shells": {"Bi 6s": {"electrons_per_atom": 1.7, "centre_eV": -11.11, "lower_mark_eV": -11.5, "upper_mark_eV": -7.5}, "Bi 6p": {"electrons_per_atom": 3.5, "centre_eV": -2.63, "lower_mark_eV": -5.2, "upper_mark_eV": -1.2}, "Zr 4d": {"electrons_per_atom": 3.1, "centre_eV": -2.39, "lower_mark_eV": -6.4, "upper_mark_eV": -0.8}, "Te 5s": {"electrons_per_atom": 1.7, "centre_eV": -12.33, "lower_mark_eV": -12.9, "upper_mark_eV": -8.9}, "Te 5p": {"electrons_per_atom": 4.3, "centre_eV": -4.06, "lower_mark_eV": -5.6, "upper_mark_eV": -2.2}}, "states_at_the_fermi_level_per_eV_per_atom": 0.59, "mean_states_per_eV_per_atom_in_ranges_from_the_fermi_level": {"−1.5 to 0 eV": 0.58, "−0.3 to 0 eV": 0.3, "0 to 0.3 eV": 0.45, "0 to 1.5 eV": 0.83}, "shares_at_the_fermi_level_percent": {"Zr 4d": 85, "Te 5p": 6, "Bi 6p": 3, "the rest": 5}, "states_at_the_fermi_level_per_eV_per_atom_of_its_element": {"Bi 6s": 0.011, "Bi 6p": 0.13, "Zr 4d": 1.0, "Te 5s": 0.007, "Te 5p": 0.098}}, "structure": {"origin_choice": 2, "cell": {"a": 5.364, "b": 10.728, "c": 7.151}, "sites": [["Bi", "2a", 0.25, 0.25, 0.1851], ["Zr", "2a", 0.25, 0.25, 0.6286], ["Zr", "2b", 0.25, 0.75, 0.6242], ["Zr", "4e", 0.25, 0.5006, 0.3719], ["Te", "2b", 0.25, 0.75, 0.1997], ["Te", "4e", 0.25, 0.5006, 0.7965]], "relaxed_in": "r²SCAN+rVV10", "starting_structure": "a calculated one from the Alexandria database"}, "ground_state": {"method": "r²SCAN+rVV10", "program": "our DFT code", "energy_above_hull_meV_per_atom": 31, "magnetic_order": "none"}, "notes_on_the_results": {"notes": ["Within 1.5 eV of the Fermi level the density of states, per eV and atom and averaged over about 0.1 eV, is highest (1.71) at −1.45 eV. It stays above half of that from −1.58 to −1.18 eV, which reaches beyond those 1.5 eV. Within 1.5 eV of the Fermi level it is lowest (0.19) at −0.40 eV."]}, "run_times": {"this_property": ["Our DFT code, r²SCAN+rVV10 single point with density of states (16 atoms, 140 k-points, 648-point k-mesh for the density of states): 44 s on 16 vCPUs (AMD EPYC)."]}}